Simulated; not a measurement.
{"formula": "Pb3TiO5", "space_group": "P2_1", "property": "piezoelectric response", "method": {"name": "r²SCAN, from the Berry phases and stresses of strained cells, the Born charges and the vibrations at Γ, at 0 K", "program": "dft", "known_error": "In our tests of r²SCAN on three crystals like wurtzite, d₃₃ was 2 to 20% from the measured one, and a soft crystal's coefficients, or those whose electrons' and atoms' parts largely cancel, can be much further off."}, "notes": ["The coefficients are the independent ones of one domain, in Voigt's notation, with x along a and y in the plane of a and b. e is for a held strain, and d for a free crystal.", "The values leave out spin–orbit coupling.", "The remaining notes are on the crystal's structure and ground state.", "In a wide-gap oxide of Ti, V, Nb, Ta, Mo or W, the gap in r²SCAN is typically 0 to 15% below the measured edge of absorption, by our tests.", "With spin–orbit coupling a gap in r²SCAN is usually too narrow, so it needn't be nearer the real one than the gap without."], "structure": {"cell": {"a": 5.459, "b": 10.56, "c": 5.65, "beta": 93.63}, "sites": [["Pb", "2a", 0.0222, 0, 0.0096], ["Pb", "2a", 0.0091, 0.2711, 0.5024], ["Pb", "2a", 0.4727, 0.5167, 0.5488], ["Ti", "2a", 0.4714, 0.2793, 0.0465], ["O", "2a", 0.1436, 0.9558, 0.3947], ["O", "2a", 0.2014, 0.8154, 0.9011], ["O", "2a", 0.3266, 0.3598, 0.7862], ["O", "2a", 0.3191, 0.3471, 0.2959], ["O", "2a", 0.4117, 0.1117, 0.0399]], "relaxed_in": "r²SCAN", "starting_structure": "a calculated one from the Open Quantum Materials Database"}, "values": {"largest_longitudinal_e_C_per_m2": 0.31, "largest_longitudinal_d_pC_per_N": 6.9, "largest_shear_d_pC_per_N": 15.3, "size_of_hydrostatic_d_pC_per_N": 4.3, "largest_longitudinal_g_mV_m_per_N": 46.2, "largest_thickness_coupling_k2_percent": 1.2, "largest_shear_thickness_coupling_k2_percent": 2.6, "largest_clamped_film_e31f_C_per_m2": 0.2, "largest_harvesting_figure_GPa": 0.3, "e_C_per_m2": {"e14": -0.05, "e16": -0.14, "e21": -0.07, "e22": -0.19, "e23": -0.01, "e25": 0.06, "e34": -0.33, "e36": 0.03}, "d_pC_per_N": {"d14": -2.1, "d16": -4.8, "d21": -0.2, "d22": -4.7, "d23": 0.6, "d25": 2.6, "d34": -15.3, "d36": 1.5}, "elastic_constants_GPa": {"C11": 50.7, "C12": 17.5, "C13": 6.8, "C22": 41.8, "C23": 12.2, "C33": 62.0, "C44": 21.6, "C55": 26.2, "C66": 29.7, "C15": 6.4, "C25": 1.2, "C35": 3.1, "C46": 0.9}}, "ground_state": {"method": "r²SCAN", "program": "dft", "energy_above_hull_meV_per_atom": 32, "magnetic_order": "none"}, "notes_on_the_results": {"notes": ["The longitudinal e is largest in size along (x, y, z) = (−0.10, 0.68, 0.73), at −0.31 C/m². Of that, −0.02 comes from the electrons with the atoms held, and −0.29 from the atoms' shifts, to which the vibration at 132 cm⁻¹ (52% O, 30% Pb and 19% Ti, by kinetic energy) gives −0.34.", "A plate's most nearly longitudinal thickness vibration has a coupling k² of up to 1.2%, with the plate's normal along (x, y, z) = (−0.24, 0.76, 0.60). Along it, the static permittivity with the cell held is 15.8, and the stiffness against stretching is 51 GPa. A shear thickness vibration's k² is up to 2.6%, with the normal along (x, y, z) = (−0.20, 0.00, 0.98). Its motion is along (x, y, z) = (0.00, 1.00, 0.00), with an e of 0.32 C/m² in size and a stiffness at zero field of 21.6 GPa. The static permittivity along that normal is 20.3.", "In a film that its substrate holds in the plane, the transverse coefficient e₃₁,f, which is the charge on its faces for a stretch in the plane, is up to 0.20 C/m² in size, with the film's normal along (x, y, z) = (0.00, 0.68, 0.73). With that normal, e₃₁,f is +0.20 C/m² for a stretch along (x, y, z) = (−0.11, 0.73, −0.68), against +0.04 for one across that. Of the +0.20, +0.31 comes from the electrons with the atoms held, and −0.11 from the atoms' shifts, to which the vibration at 148 cm⁻¹ (51% Pb, 34% O and 15% Ti, by kinetic energy) gives −0.27. The harvesting figure e₃₁,f²/ε is up to 0.3 GPa, with the normal along (x, y, z) = (−0.13, 0.69, 0.71), where the film's relative permittivity is 17.7.", "In size, the largest longitudinal d is 6.9 pC/N, along (x, y, z) = (−0.08, 0.70, 0.71). The largest voltage coefficient g of a plate with electrodes on its faces, which is d over the free crystal's permittivity, both along its normal, is 46.2 mV m/N, along (x, y, z) = (−0.26, 0.77, 0.58). The largest shear coefficient of any cut is 15.3 pC/N in size, with the field along (x, y, z) = (0.03, 0.00, 1.00), and the shear in a plane that contains the field. The hydrostatic coefficient, which is the polarisation that an equal pressure on all sides gives, is 4.3 pC/N in size. For a field along the polar axis, in whichever sense gives the larger result, the least of the three principal strain coefficients is −1.6 pC/N."]}, "run_times": {"this_property": ["r²SCAN DFPT Γ-point phonons, permittivity and Born charges with their ground state (18 atoms, 36 k-points, further k-points of its own for the field's response): 6 s on one H100 GPU.", "r²SCAN single point with Berry-phase polarisation, 5 runs (18 atoms, 75 k-points): 97 to 99 s each on 4 vCPUs (AMD EPYC), summing to 8.2 min.", "r²SCAN single point with Berry-phase polarisation, 4 runs (18 atoms, 75 k-points): 56 to 62 s each on 16 vCPUs (AMD EPYC), summing to 3.9 min.", "Together these used 95 vCPU-minutes and 6 s of an H100."]}}